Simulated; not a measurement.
{"formula": "SrMgAgZn", "space_group": "R3m", "property": "optical response and colour of a metal", "method": {"name": "r²SCAN", "program": "dft", "known_error": "In our tests on 21 metals, its reflectance near 633 nm missed the measured one by 4 percentage points in the median, but by 19 to 28 in copper, TiN and AuAl₂, and in an earlier test by 38 in VN."}, "notes": ["The spectrum is that of independent particles, without local fields or spin–orbit coupling. The free electrons' damping isn't calculated, but taken as 0.1 eV. The transitions between bands are smeared by 0.1 eV, and their lifetimes, which would smooth peaks and dips, are left out.", "A reflectance is a flat surface's at normal incidence, and the colour is that of its mirror reflection in daylight. They and ε are means over polarisations. The film is free-standing and has that mean ε, and the sunlight is AM1.5G. The sphere is far smaller than the wavelength, and a value for a range is a mean over photon energy. The dip is the lowest clear local minimum from 390 to 750 nm, and its place is only rough.", "r²SCAN puts the filled d bands of Ag too high, so any transitions from them begin too low, in a true metal by some tenths of an eV.", "The lowest plasmon is taken as the first energy at which ε₁ rises through zero with an ε₂ under 2, or under 5 if that zero is sharp. The strongest peak of energy loss can lie far higher. Over 8 eV ε₁ often grazes zero, so the plasmon can be many eV wide, and another zero could have counted. Its energy hasn't been tested against measurement."], "values": {"unscreened_plasma_energy_of_free_electrons_eV": 5.54, "least_unscreened_plasma_energy_over_polarisations_eV": 4.34, "polarisation_of_plasmon_and_onset": "across c", "lowest_plasmon_eV": 9.01, "interband_onset_eV": null, "reflectance_percent": {"450 nm": 46, "550 nm": 67, "633 nm": 68, "650 nm": 68}, "permittivity_at_633_nm": {"ε1": -9.9, "ε2": 7.6}, "dip_in_reflectance": {"wavelength_nm": 400, "reflectance_percent": 45}, "interband_ε2": {"0.5 eV": 71, "0.75 eV": 23, "1 eV": 13, "1.25 eV": 11, "1.5 eV": 11, "2 eV": 6.9, "3 eV": 5.5, "5 eV": 2.9}, "plasmonic_quality_−ε1/ε2_at_633_nm": 1.3, "colour_CIELAB": {"L*": 85, "a*": -5, "b*": 17, "C*": 17}, "sunlight_absorbed_by_an_opaque_piece_percent": 30, "daylight_through_a_10_nm_film_percent": 51, "width_of_hyperbolic_range_eV": 0.0, "absorption_of_a_small_sphere_in_water_um2_per_um3": {"400 to 700 nm": 35, "700 to 1350 nm": 6.9}, "mean_interband_ε2_from_800_to_2500_nm": 20}, "structure": {"cell": {"a": 4.697, "c": 16.311}, "sites": [["Sr", "3a", 0, 0, 0], ["Mg", "3a", 0, 0, 0.4975], ["Ag", "3a", 0, 0, 0.8062], ["Zn", "3a", 0, 0, 0.1959]], "relaxed_in": "r²SCAN", "starting_structure": "a calculated one from the Alexandria database"}, "ground_state": {"method": "r²SCAN", "program": "dft", "energy_above_hull_meV_per_atom": 41, "magnetic_order": "none"}, "notes_on_the_results": {"notes": ["The free electrons' plasma energy is 5.54 eV (6.1 across c and 4.3 along c). The plasmon is given for light polarised across c, where the crystal conducts best. With the transitions between bands, the lowest plasmon lies at 9.01 eV, where that polarisation's ε₁ rises through zero and ε₂, with the free electrons' part, is 0.79.", "Up to 8 eV, the mean ε₂ of the transitions between bands has a local peak of 5.9 at 3.2 eV. For light polarised across c, the ε₂ of the transitions between bands is already over 1 at 0.3 eV, the lowest energy that is looked at, so no onset is given. A clear window, in which it stays under 1 just above the plasmon, is looked for only where the plasmon lies under 5 eV.", "At 633 nm, by axis, ε is −14 + 7.3i across c and −1.4 + 8.1i along c. Depending on the polarisation, it reflects 80% across c and 43% along c, a contrast of 37 points.", "Between 0.5 and 5 eV, a small sphere of it in water absorbs with its most prominent peak at 4.19 eV, where its cross-section for each volume is 130 μm² per μm³ and ε is −2.5 + 2.5i for the polarisation that absorbs most. The sphere's plasmon needs ε₁ near −3.5 and a small ε₂.", "From 2.68 eV to 3.64 eV, ε₁ is negative for one polarisation and positive for another, and that is the widest of several such stretches. But to count as hyperbolic it has to be larger in size than ε₂ in both, and no such range is 0.05 eV wide. Within that stretch it comes nearest at 3.12 eV, where ε is −3.7 + 5.3i across c and 1.3 + 6.7i along c."]}, "run_times": {"this_property": ["r²SCAN single point with independent-particle optics (4 atoms, 675 k-points, 62 bands, k·p interpolation between the k-points): 42 s on 4 vCPUs (AMD EPYC)."]}}